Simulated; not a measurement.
{"formula": "AuO", "space_group": "C2/m", "property": "refractive index and optical absorption", "method": {"name": "r²SCAN+rVV10 by independent particles, moved to HSE06's gap, without excitons, local fields, phonons or spin–orbit coupling", "program": "dft", "known_error": "In our tests on 54 crystals with direct gaps over 1.2 eV, it missed the refractive index measured below the gap by 3% on average, while Abbe numbers were about a quarter too high, and absorption near the edge was often only half the measured."}, "notes": ["Coordinates of k are in the reciprocal axes of the conventional cell."], "caution": "Some of these results are doubtful; see the notes after them.", "values": {"refractive_index_at_long_wavelengths": 3.24, "electronic_permittivity": 10.9, "refractive_index_at_589_nm": 2.62, "refractive_index_at_589_nm_by_polarisation": {"along b": 2.01, "along a": 2.4, "perpendicular to the ab plane": 3.44}, "birefringence_at_long_wavelengths": 1.623, "birefringence_at_589_nm": 1.438, "abbe_number": null, "onset_of_direct_absorption_at_1_per_μm_eV": 1.35, "onset_above_band_gap_eV": 0.62, "onset_of_direct_absorption_at_10_per_μm_eV": 1.38, "direct_absorption_at_589_nm_per_μm": 15, "efficiency_of_an_ideal_solar_cell_0.5_μm_thick_by_direct_absorption_percent": 14.0}, "structure": {"cell": {"a": 6.321, "b": 3.06, "c": 6.227, "beta": 81.94}, "sites": [["Au", "2a", 0, 0, 0], ["Au", "2d", 0, 0.5, 0.5], ["O", "4i", 0.0925, 0, 0.2971]], "relaxed_in": "r²SCAN+rVV10", "starting_structure": "a calculated one from the Alexandria database"}, "ground_state": {"method": "r²SCAN+rVV10", "program": "dft", "energy_above_hull_meV_per_atom": 63, "magnetic_order": "none"}, "notes_on_the_results": {"notes": ["Every transition is moved up by 0.69 eV, which makes the least direct gap 1.35 eV, as in HSE06. The band gap in HSE06 is 0.73 eV, and without phonons nothing is absorbed between the two.", "The transition across r²SCAN+rVV10's least direct gap, at a point near k = (0, 0.44, 0.5), is allowed: its Kane energy 2|p|²/m is 1.07 eV, as a mean over polarisations.", "Some polarisation reaches 1 per μm at 1.35 eV, and at 1.45 eV all of them do, a spread of 0.10 eV. The first polarisation lies along b and the last at 40° from a, 90° apart.", "Up to 8 eV, the mean ε₂, smoothed by 0.1 eV, has 5 peaks, of which the lowest in energy and the most prominent are 15 at 1.5 eV, 10 at 3.0 eV, 7.0 at 4.9 eV and 6.9 at 6.5 eV.", "Light of 589 nm lies above the direct gap, so the index there is the real part of a complex one, which we haven't tested and which can change fast with the wavelength. The mean index rises by 1.1330 from 656 to 486 nm, for an Abbe number of 1.4, which doesn't count, since the crystal absorbs at or near those wavelengths.", "The mean indices, the absorption, its onsets and the efficiency are from n and k averaged over the three principal polarisations, whose permittivities are the eigenvalues of the complex tensor. The electronic permittivity is the mean of those eigenvalues in the static limit, and so needn't be the mean index squared. At 589 nm the three polarisations have indices of 2.01, 2.45 and 3.41, and coefficients 4πk/λ of 31, 9.4 and 4.7 per μm. The principal polarisations aren't all linear here, so their indices differ from those of linear ones, which give the birefringence. The onsets that are given for single polarisations are for linear ones, which needn't be these. Where the polarisations differ much, a real film or powder can be far from their mean, depending on its grains' size and orientation.", "Sunlight (AM1.5G) offers 58.9 mA/cm² above the band gap of 0.73 eV, of which a film 500 nm thick on a mirror, with no reflection at its front, absorbs 34.7 by direct transitions. With only the radiative loss of a perfect absorber with that gap, a film's efficiency would be 14.0%. With so indirect a gap a real film also absorbs with a phonon's help, as silicon does, and could be far more efficient. That is as uncertain as the absorption near the edge.", "The shift exceeds the gap that it corrects, so the strength of the absorption near the edge is uncertain. Local fields would lower the index and the absorption most for light polarised perpendicular to its layers. In our tests on four layered semiconductors, that index less the one within the layers was 0.2 to 0.6 too high, so a large birefringence may be half the real one, and a small one many times too small or of the wrong sign. If p, d or f levels of Au form a band edge, spin–orbit coupling mixes them, which can shrink the spread between polarisations.", "The onsets share the error of HSE06's gap. In our one test on a compound with trivalent Cu, Ag or Au, the mixed-valent AgO, HSE06's gap was a few tenths of an eV narrower than the measured one. But that measurement is probably of its wider, direct gap, so the test may show no error. HSE06 often overstates other metals' gaps between d levels.", "The remaining notes are on the crystal's structure and ground state.", "The crystal's relaxation moved far from the starting structure.", "Another structure of this formula, one built by analogy with a form of AgO, in space group P2_1/c, lies 40 meV per atom below the crystal.", "In r²SCAN+rVV10, a gap as narrow as this crystal's is often half the real one, or less."]}, "run_times": {"this_property": ["HSE06 single point with band energies (4 atoms, 288 k-points, bands at 6 k-points): 12 s on 16 vCPUs (AMD EPYC).", "r²SCAN+rVV10 single point with independent-particle optics (4 atoms, 576 k-points, 144-point k-mesh for the optics, 39 bands, k·p interpolation between the k-points): 36 s on 4 vCPUs (Intel Xeon).", "r²SCAN+rVV10 single point with independent-particle optics (4 atoms, 576 k-points, 1 k-point for the optics, 7 empty bands): 19 s on 4 vCPUs (Intel Xeon).", "Together these used 6.9 vCPU-minutes."]}}